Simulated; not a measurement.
{"formula": "Nb14MoIn", "space_group": "P4/mmm", "property": "optical response and colour of a metal", "method": {"name": "r²SCAN", "program": "dft", "known_error": "In our tests on 21 metals, its reflectance near 633 nm missed the measured one by 4 percentage points in the median, but by 19 to 28 in copper, TiN and AuAl₂, and in an earlier test by 38 in VN."}, "notes": ["The spectrum is that of independent particles, without local fields or spin–orbit coupling. The free electrons' damping isn't calculated, but taken as 0.1 eV. The transitions between bands are smeared by 0.1 eV, and their lifetimes, which would smooth peaks and dips, are left out.", "A reflectance is a flat surface's at normal incidence, and the colour is that of its mirror reflection in daylight. They and ε are means over polarisations. The film is free-standing and has that mean ε, and the sunlight is AM1.5G. The sphere is far smaller than the wavelength, and a value for a range is a mean over photon energy.", "The lowest plasmon is taken as the first energy at which ε₁ rises through zero with an ε₂ under 2, or under 5 if that zero is sharp. The strongest peak of energy loss can lie far higher. Over 8 eV ε₁ often grazes zero, so the plasmon can be many eV wide, and another zero could have counted. Its energy hasn't been tested against measurement."], "structure": {"cell": {"a": 6.614, "c": 6.607}, "sites": [["Nb", "1a", 0, 0, 0], ["Nb", "1c", 0.5, 0.5, 0], ["Nb", "2e", 0, 0.5, 0.5], ["Nb", "2f", 0, 0.5, 0], ["Nb", "8r", 0.2415, 0.2415, 0.2479], ["Mo", "1b", 0, 0, 0.5], ["In", "1d", 0.5, 0.5, 0.5]], "relaxed_in": "r²SCAN", "starting_structure": "a calculated one from the Alexandria database"}, "values": {"unscreened_plasma_energy_of_free_electrons_eV": 5.05, "polarisation_of_plasmon_and_onset": "none, as they are those of the mean ε", "lowest_plasmon_eV": 11.57, "interband_onset_eV": null, "reflectance_percent": {"450 nm": 56, "550 nm": 60, "633 nm": 67, "650 nm": 67}, "permittivity_at_633_nm": {"ε1": -11, "ε2": 25}, "interband_ε2": {"0.5 eV": 114, "0.75 eV": 75, "1 eV": 58, "1.25 eV": 41, "1.5 eV": 35, "2 eV": 23, "3 eV": 18, "5 eV": 17}, "plasmonic_quality_−ε1/ε2_at_633_nm": 0.46, "colour_CIELAB": {"L*": 82, "a*": 4, "b*": 5, "C*": 6}, "sunlight_absorbed_by_an_opaque_piece_percent": 32, "daylight_through_a_10_nm_film_percent": 21, "width_of_hyperbolic_range_eV": 0.0, "absorption_of_a_small_sphere_in_water_um2_per_um3": {"400 to 700 nm": 13, "700 to 1350 nm": 3.2}, "mean_interband_ε2_from_800_to_2500_nm": 60}, "ground_state": {"method": "r²SCAN", "program": "dft", "energy_above_hull_meV_per_atom": 20, "magnetic_order": "none"}, "notes_on_the_results": {"notes": ["The free electrons' plasma energy is 5.05 eV (5.0 across c and 5.1 along c). The mean ε₁ first rises through zero at 3.70 eV, but with an ε₂ of 16 that is too damped to count as a plasmon. The lowest zero that is sharp, or has little loss, is the plasmon at 11.57 eV.", "Up to 8 eV, the mean ε₂ of the transitions between bands has a local peak of 20 at 4.5 eV. It is already over 1 at 0.3 eV, the lowest energy that is looked at, so no onset is given. A clear window, in which it stays under 1 just above the plasmon, is looked for only where the plasmon lies under 5 eV.", "The absorption of a small sphere of it in water has no strong, clear peak between 0.5 and 5 eV, but rises to 31 μm² per μm³ by 5 eV. The sphere's plasmon needs ε₁ near −3.5 and a small ε₂.", "From 3.61 eV to 4.19 eV, ε₁ is negative for one polarisation and positive for another, and that is the widest of several such stretches. But to count as hyperbolic it has to be larger in size than ε₂ in both, and no such range is 0.05 eV wide. Within that stretch it comes nearest at 3.80 eV, where ε is 0.86 + 16i across c and −0.91 + 16i along c."]}, "run_times": {"this_property": ["r²SCAN single point with independent-particle optics (16 atoms, 200 k-points, 100-point k-mesh for the optics, 269 bands, k·p interpolation between the k-points): 4.7 min on 4 vCPUs (Intel Xeon)."]}}